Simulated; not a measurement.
{"property": "XPS core-level shifts at a defect", "host": "hafnon, HfSiO₄", "formula": "HfSiO4", "space_group": "I4_1/amd", "defect": "P on a site of Si next to a vacancy of Hf", "symbol": "P_Si–v_Hf(-1)", "charge": -1, "series": ["Core-level shifts of P in hafnon, HfSiO₄", "Core-level shifts of the host's atoms around a guest on a site of Si next to a vacancy of Hf in hafnon, HfSiO₄"], "method": "Every value is calculated by DFT, and not measured, in the plane-wave PAW program VASP 6.6.1. The cell has 180 sites, on a lattice from r²SCAN in our DFT code, with one mean-value k-point, a cutoff of 410 eV and the PAW files Hf_sv_GW, O, P_GW and Si_GW. The start is the lowest state of this charge in an earlier search of many sites, shapes and spins, in r²SCAN and HSE06. Its relaxation is in the meta-GGA r²SCAN, as a closed shell. That state's bonds, charges and core levels are used to choose at most three atoms, within 5.5 Å of the defect. On that structure, r²SCAN, the screened hybrid HSE06 and the GGA PBEsol give each one's binding energy as the difference of two total energies (ΔSCF), without and with a whole core hole. Its electron leaves the cell, the valence electrons relax, and the atoms and the other core electrons are held. The hole has no spin, and there is no spin–orbit coupling. Such an energy holds a constant of the PAW file, so only its shift is given, from a reference in the same supercell. Our own code aligns each cell with the perfect one by its far atoms' core levels, and takes out the potential of a charged defect's images, as Kumagai and Oba's point charges (Phys. Rev. B 89, 195205) in the crystal's calculated static permittivity. Bader charges are from critic2, with the smooth valence density summed in the whole density's basins, so they can differ from all-electron ones. The warm-ups start from neutral atoms' density, which in a charged cell draws a harmless warning from VASP's mixer (BRMIX).", "definitions": "A positive shift is to a higher binding energy. It's that between two peaks of one sample, with one Fermi level, in the limit of few defects. A defect that moves the Fermi level also moves all the peaks together, which isn't counted. A charged defect's own potential is counted, with no screening by free carriers or by a nearby defect of the other sign. The initial-state part is from the Kohn–Sham core level in the ground state, and the screening part is the rest, which is negative where the electrons screen the hole better than at the reference. The final state is the one that an SCF with a closed shell reached, and there are no satellites, widths or intensities. Few atoms lie beside a dilute defect, so a shift doesn't show that its peak could be seen. A small v is a vacancy.", "lab_check": "This method missed its lab check, whose mark was a mean miss of 25%. On 36 shifts of a host's atom with one or two known bonds changed, r²SCAN's mean miss was 0.63 eV, or 56% of the measured shifts' mean size (59% in HSE06 and 52% in PBEsol). Of the 34 that were measured at 0.3 eV or more, it gave 33 the right sign and 1 almost no shift, but it gave the smaller shift of Si–H in silicon the wrong sign. All are lines of O, C, Si, Ge or As, so no metal's line was checked, and none was measured at a lone defect in a bulk crystal. They are of the same bond at a surface, at an interface or in a film, where its strain, screening and charge differ. Our shift was too large in 13 of the 14 where our defect was charged (mostly O–H), and too small in 15 of the 22 where it was neutral. On 6 shifts between two forms of a guest, mostly in heavily doped or implanted samples, r²SCAN's mean miss was 2.55 eV (89%), with every sign right. Most of that miss is from two shifts in SiO₂ between forms of opposite charge, which it made about 2.5 times too large.", "known_error": "In our tests in r²SCAN, a cell about twice as large moved 35 shifts at 16 charged defects by a mean 0.02 eV (1.5% of their mean size) and at most 0.08, and 12 shifts at 6 neutral ones by a mean 0.04 eV (6%) and at most 0.15, at a deep defect in silicon. A cutoff of 600 eV with harder PAW files for the light elements moved 20 shifts by a mean 0.01 eV (0.7%). Like atoms' core levels in the perfect cells differ by up to 0.04 eV, and mostly by under 0.01, so a shift of under 0.1 eV means little. Searching 61 defects again, with three times the random moves, found a lower state at 7 of their 183 stable charges (4%).", "notes": ["In our tests on a few gas molecules, the frozen core of this PAW file for P made P 2p shifts about 8% larger than all-electron ΔSCF's in PySCF.", "In our tests on a few gas molecules, this PAW file for Hf, with its frozen core, made Hf 4f shifts from the HfO₂ molecule's line about 0.3 eV (19%) larger than all-electron ΔSCF's in PySCF."], "lines": [{"line": "P 2p", "atom": "P1", "which": "the defect's own P", "neighbours_in_r²SCAN": "4 O at 1.50 to 1.56 Å", "Bader_charge_in_r²SCAN_e": 3.73, "against": "the line of P_Si(+1) in the same crystal", "shift_eV": {"r²SCAN": -1.14, "HSE06": -1.15, "PBEsol": -1.1}, "agreement_between_methods": "The three methods agree on the sign. They span 0.05 eV, or 4% of their mean size.", "parts_in_r²SCAN_eV": {"initial_state": -1.17, "screening": 0.03}, "alignment_and_images_included_in_r²SCAN_eV": -0.73, "reference_sites_in_r²SCAN": [{"neighbours": "4 O at 1.54 Å", "Bader_charge_e": 3.75}]}, {"line": "O 1s", "atom": "O6", "which": "the O whose bonds the defect changes most, or one of several such, which is on or near a site of its own, 1.9 Å from the nearest part of the defect", "neighbours_in_r²SCAN": "1 O at 1.49 Å and 1 Si at 1.70 Å", "Bader_charge_in_r²SCAN_e": -0.78, "against": "the line of O in the perfect crystal", "note": "With the hole the lowest empty level lies only 0.08 eV in r²SCAN and 0.08 eV in PBEsol above the highest filled one, at this k-point. So some charge may have fallen towards that hole, or another final state may lie close by, and this shift is less sure.", "shift_eV": {"r²SCAN": 1.54, "HSE06": 1.82, "PBEsol": 1.36}, "agreement_between_methods": "The three methods agree on the sign. They span 0.46 eV, or 29% of their mean size.", "parts_in_r²SCAN_eV": {"initial_state": 1.76, "screening": -0.22}, "alignment_and_images_included_in_r²SCAN_eV": -0.45, "reference_sites_in_r²SCAN": [{"neighbours": "1 Si at 1.62 Å and 2 Hf at 2.12 to 2.26 Å", "Bader_charge_e": -1.48}]}, {"line": "Hf 4f", "atom": "Hf18", "which": "the Hf whose bonds the defect changes most, or one of several such, which is on or near a site of its own, 3.6 Å from the nearest part of the defect", "neighbours_in_r²SCAN": "7 O at 1.96 to 2.22 Å", "Bader_charge_in_r²SCAN_e": 2.71, "against": "the line of Hf in the perfect crystal", "shift_eV": {"r²SCAN": -0.52, "HSE06": -0.53, "PBEsol": -0.49}, "agreement_between_methods": "The three methods agree on the sign. They span 0.04 eV, or 8% of their mean size.", "parts_in_r²SCAN_eV": {"initial_state": -0.58, "screening": 0.06}, "alignment_and_images_included_in_r²SCAN_eV": -0.42, "reference_sites_in_r²SCAN": [{"neighbours": "8 O at 2.12 to 2.26 Å", "Bader_charge_e": 2.74}]}], "structure_in_r²SCAN": {"shape": "One P lies on a 4-fold site of Si, with 4 O at 1.50 to 1.56 Å. An 8-fold site of Hf is empty, 3.63 Å from the P. Of the host's other atoms, these have drawn together: O–O from 2.83 to 1.49 Å.", "largest_force_eV_per_Å": 0.03, "triplet_above_the_closed_shell_at_this_structure_and_k_point_eV": 3.22, "nearest_and_most_shifted_atoms": {"columns": "atom, x, y and z (Å from the defect's middle), Bader charge (e), and initial-state shift (eV; Hf 4f, O 1s, P 2p and Si 2p) from its own site in the perfect crystal, or for one of the defect's own atoms from its reference", "rows": ["P1 -1.656 0.000 0.746 +3.73 -1.17", "O2 -0.522 0.023 -0.244 -1.45 -0.48", "O3 -2.901 -0.017 -0.164 -1.49 +0.30", "O4 -1.676 1.177 1.769 -1.48 +0.54", "O5 -1.634 -1.171 1.782 -1.48 +0.59", "O6 3.198 0.396 0.250 -0.78 +1.76", "O7 1.626 2.189 -1.071 -1.42 -1.53", "O8 1.662 -2.203 -1.110 -1.44 -1.78", "O9 2.248 1.064 1.181 -0.85 +2.25", "O10 3.007 0.005 -2.776 -1.44 -1.15", "O11 0.347 0.003 -2.832 -1.43 -1.32", "O12 1.607 -1.455 1.443 -1.46 -1.31", "Si13 1.689 0.000 -3.680 +3.19 -0.82", "Hf14 -1.506 0.003 -2.232 +2.73 -0.53", "Hf15 -1.624 0.005 3.740 +2.73 +0.01", "Si16 1.737 -0.151 2.275 +3.18 -0.19", "Hf17 1.659 -3.270 0.658 +2.72 -0.95", "Hf18 4.922 0.003 -2.367 +2.71 -0.58"]}, "references": {"P_Si(+1)": "One P lies on a 4-fold site of Si, with 4 O at 1.54 Å."}, "primitive_cell_Å": ["3.2906 3.2906 2.9854", "-3.2906 -3.2906 2.9854", "3.2906 -3.2906 -2.9854"], "supercell_matrix": [[3, 1, 1], [-1, 0, 2], [-2, -3, -2]], "nearest_image_Å": 13.7}, "run_times": ["r²SCAN relaxation in VASP, with core levels and a triplet's single point, 2 runs (179 to 180 atoms): 1,630 to 1,696 s each on 16 vCPUs (AMD EPYC).", "r²SCAN relaxation of the perfect cell in VASP, with core levels (180 atoms): 632 s on 16 vCPUs (AMD EPYC).", "r²SCAN single point in VASP, and its Bader charges in critic2, 3 runs (179 to 180 atoms): 310 to 478 s each on 16 vCPUs (AMD EPYC, Intel Xeon).", "r²SCAN single points without a core hole and with each, in VASP, from a semilocal warm-up, 4 runs (179 to 180 atoms): 908 to 2,700 s each on 16 vCPUs (AMD EPYC, Intel Xeon).", "HSE06 single point without a core hole, in VASP, from a semilocal warm-up, 3 runs (179 to 180 atoms): 2,347 to 2,858 s each on 16 vCPUs (AMD EPYC).", "HSE06 single point with a core hole, in VASP, from a semilocal warm-up, 6 runs (179 to 180 atoms): 2,060 to 3,458 s each on 16 vCPUs (AMD EPYC).", "PBEsol single points without a core hole and with each, in VASP, from a semilocal warm-up, 4 runs (179 to 180 atoms): 298 to 849 s each on 16 vCPUs (AMD EPYC, Intel Xeon).", "PBEsol single point without a core hole, in VASP, from a semilocal warm-up (180 atoms): 259 s on 16 vCPUs (AMD EPYC)."]}